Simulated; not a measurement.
{"formula": "NiRhSn2", "space_group": "P-3m1", "property": "optical response and colour of a metal", "method": {"name": "r²SCAN", "program": "dft", "known_error": "In our tests on 21 metals, its reflectance near 633 nm missed the measured one by 4 percentage points in the median, but by 19 to 28 in copper, TiN and AuAl₂, and in an earlier test by 38 in VN."}, "notes": ["The spectrum is that of independent particles, without local fields or spin–orbit coupling. The free electrons' damping isn't calculated, but taken as 0.1 eV. The transitions between bands are smeared by 0.1 eV, and their lifetimes, which would smooth peaks and dips, are left out.", "A reflectance is a flat surface's at normal incidence, and the colour is that of its mirror reflection in daylight. They and ε are means over polarisations. The film is free-standing and has that mean ε, and the sunlight is AM1.5G. The sphere is far smaller than the wavelength, and a value for a range is a mean over photon energy.", "The lowest plasmon is taken as the first energy at which ε₁ rises through zero with an ε₂ under 2, or under 5 if that zero is sharp. The strongest peak of energy loss can lie far higher. Over 8 eV ε₁ often grazes zero, so the plasmon can be many eV wide, and another zero could have counted. Its energy hasn't been tested against measurement."], "values": {"unscreened_plasma_energy_of_free_electrons_eV": 6.78, "least_unscreened_plasma_energy_over_polarisations_eV": 4.8, "polarisation_of_plasmon_and_onset": "across c", "lowest_plasmon_eV": 15.13, "interband_onset_eV": null, "reflectance_percent": {"450 nm": 50, "550 nm": 53, "633 nm": 59, "650 nm": 60}, "permittivity_at_633_nm": {"ε1": -7.1, "ε2": 10}, "interband_ε2": {"0.5 eV": 21, "0.75 eV": 23, "1 eV": 27, "1.25 eV": 22, "1.5 eV": 18, "2 eV": 9.6, "3 eV": 8.7, "5 eV": 8.9}, "plasmonic_quality_−ε1/ε2_at_633_nm": 0.69, "colour_CIELAB": {"L*": 78, "a*": 4, "b*": 4, "C*": 6}, "sunlight_absorbed_by_an_opaque_piece_percent": 36, "daylight_through_a_10_nm_film_percent": 39, "width_of_hyperbolic_range_eV": 0.0, "absorption_of_a_small_sphere_in_water_um2_per_um3": {"400 to 700 nm": 20, "700 to 1350 nm": 5.8}, "mean_interband_ε2_from_800_to_2500_nm": 23}, "structure": {"cell": {"a": 3.946, "c": 5.361}, "sites": [["Ni", "1a", 0, 0, 0], ["Rh", "1b", 0, 0, 0.5], ["Sn", "2d", "1/3", "2/3", 0.239]], "relaxed_in": "r²SCAN", "starting_structure": "a calculated one, made by putting other elements into a structure from the Materials Project or the Crystallography Open Database and relaxing it with the learned potential PET-OMat"}, "ground_state": {"method": "r²SCAN", "program": "dft", "energy_above_hull_meV_per_atom": 22, "magnetic_order": "none"}, "notes_on_the_results": {"notes": ["The free electrons' plasma energy is 6.78 eV (7.6 across c and 4.8 along c). The plasmon is given for light polarised across c, where the crystal conducts best. That polarisation's ε₁ first rises through zero at 3.18 eV, but with an ε₂ of 7.7 that is too damped to count as a plasmon. The lowest zero that is sharp, or has little loss, is the plasmon at 15.13 eV.", "Up to 8 eV, the mean ε₂ of the transitions between bands has local peaks of 27 at 1.0 eV and 14 at 3.7 eV. For light polarised across c, the ε₂ of the transitions between bands is already over 1 at 0.3 eV, the lowest energy that is looked at, so no onset is given. A clear window, in which it stays under 1 just above the plasmon, is looked for only where the plasmon lies under 5 eV.", "At 633 nm, by axis, ε is −13 + 11i across c and 4.9 + 8.4i along c. Depending on the polarisation, it reflects 73% across c and 33% along c, a contrast of 40 points.", "Between 0.5 and 5 eV, a small sphere of it in water absorbs with its most prominent peak at 2.99 eV, where its cross-section for each volume is 33 μm² per μm³ and ε is −2.2 + 7.6i for the polarisation that absorbs most. By 5 eV that cross-section has risen further, to 63. The sphere's plasmon needs ε₁ near −3.5 and a small ε₂.", "From 1.53 eV to 3.17 eV, ε₁ is negative for one polarisation and positive for another, and that is the widest of several such stretches. But to count as hyperbolic it has to be larger in size than ε₂ in both, and no such range is 0.05 eV wide. Within that stretch it comes nearest at 2.22 eV, where ε is −7.7 + 10i across c and 7.1 + 9.6i along c."]}, "run_times": {"this_property": ["r²SCAN single point with independent-particle optics (4 atoms, 972 k-points, 66 bands, k·p interpolation between the k-points): 48 s on 4 vCPUs (AMD EPYC)."]}}